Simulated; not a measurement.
{"formula": "BaNi2Ge", "space_group": "Pmmn", "property": "surface energy and work function", "of": {"face": "(0 1 1)", "termination": "Ba, with Ni at 0.12 Å beneath it as cut"}, "method": {"name": "r²SCAN on a slab", "program": "dft", "known_error": "In our r²SCAN tests, work functions were 0.2 eV too low on average and up to 0.7 (37 faces of 16 crystals), and five elements' mean surface energies within 21% of measurement; compounds' are untested."}, "notes": ["Those differ slightly, which adds to the error of any difference between the runs, and can by itself fail a check.", "The slab has no spin, so any moment that Ni would take up at the face is left out.", "The surface stress is rough: in our test on one face of a metal, it went from 0.8 to 1.9 N/m with the mesh and the thickness.", "The cut breaks 21.7 Ba–Ni (3.07 to 3.41 Å), 16.3 Ba–Ge (3.54 to 3.72 Å), 5.4 Ni–Ge (2.40 Å) and 5.4 Ni–Ni (2.50 Å) bonds per nm², for the two new faces together.", "The slab is bare and stoichiometric. A learned potential (PET-OMat) chose its cut and starting positions, from which r²SCAN relaxed it. A reconstruction may have been missed, and no other thickness was tried."], "structure": {"origin_choice": 2, "cell": {"a": 4.128, "b": 6.658, "c": 5.968}, "sites": [["Ba", "2a", 0.25, 0.25, 0.1204], ["Ni", "4e", 0.25, 0.0655, 0.5922], ["Ge", "2b", 0.25, 0.75, 0.3979]], "relaxed_in": "r²SCAN", "starting_structure": "a calculated one from the Open Quantum Materials Database", "slab": {"atoms": 24, "thickness_A": 13.3, "surface_cell": {"a": 4.13, "b": 8.94, "gamma": 90.0}}}, "values": {"surface_energy_J_per_m2": 1.11, "work_function_eV": 2.59, "tensile_surface_stress_averaged_over_directions_N_per_m": 1.2, "outer_atoms_move_out_from_slab_middle_A": {"Ba": -0.06}}, "ground_state": {"method": "r²SCAN", "program": "dft", "energy_above_hull_meV_per_atom": 19, "magnetic_order": "none"}, "run_times": {"this_property": ["The learned potential PET-OMat, first guess at the structure, which DFT may not use (8 atoms): 9 s on 4 vCPUs (Intel Xeon).", "The learned potential PET-OMat, screening and relaxations of candidate slabs, 3 runs (at most 112 atoms): from 26 s (1 face) to 1.9 min (13 faces) on 16 vCPUs (Intel Xeon), summing to 2.8 min.", "r²SCAN relaxation in a fixed cell, 3 runs (cell with vacuum): from 20 s (16 atoms, 63 k-points, 5 steps) to 41 s (24 atoms, 54 k-points, 4 steps) on 16 vCPUs (AMD EPYC), summing to 98 s.", "r²SCAN single point (24 atoms, 126 k-points, cell with vacuum): 72 s on 16 vCPUs (AMD EPYC).", "r²SCAN single point, 5 runs: from 16 s (8 atoms, 1,386 k-points) to 35 s (24 atoms, 98 k-points, cell with vacuum) on 16 vCPUs (AMD EPYC), summing to 2.0 min.", "Together these used 2.0 vCPU-hours.", "These runs were for 3 cuts of its faces together."]}}